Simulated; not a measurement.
{"subject": "A step of wet etching: the Si–C bond of Si(OSiH₃)₃–CH₃, attacked in water by H₃PO₄, with 3 further water molecules", "context": "The cluster is a free molecule that stands for one site of a low-k organosilicate, with no lattice to hold it. The etchant is met in hot phosphoric acid. Clusters and etchants are crossed systematically, so this needn't be a workable etch, and one step's rate isn't a film's etch rate.", "cluster_smiles": "[SiH3]O[Si:1](O[SiH3])(O[SiH3])[CH3:2]", "etchant_smiles": "[OH:3]P(O)(O)=O", "numbered_atoms": "1 is the centre, 2 leaves it, and 3 or an atom like it attacks. Protons on N, O, S and halogens are free to move, so the names are of the starting forms.", "total_charge": 0, "method": {"search": "A learned potential (OrbMol-v2), with a correction for the solvent that we fitted to DFT, searched at random for the complexes, intermediates and saddles, with protons passing directly or by way of the other molecules. It kept only paths on which the named etchant breaks the named bond, though a water may bind the centre too, and which leave the cluster's other bonds whole. So an attack by another of the molecules, on another bond or on a capping group may be faster. Most of that search ran on a quicker network that we taught to copy the potential, which then refined the lowest. All structures are closed shells, so no path by way of radicals, or of the solid's own electrons and holes, was searched.", "structures_and_vibrations": "B3LYP-D4 in PySCF, in a C-PCM continuum of water with SMD's radii (but at least 2 Å for metals), then converged the lowest candidates, followed each saddle downhill to both its ends by relaxations in short steps, and gave the vibrations, by differences of its forces. Its basis is def2-SVP on H to F, and def2-TZVP on heavier atoms without the main groups' f functions, with diffuse functions on N, chalcogens and halogens. Every structure, vibration and energy here is from DFT or beyond. ", "energies": "Final energies are single points by PySCF, in the def2-TZVPD basis with density fitting, in SMD's continuum of water at 25 °C, with SMD18's radii for Br and I and at least 2 Å for each metal. Elements past Kr have def2's scalar-relativistic core potentials, and there is no other relativity, no spin–orbit coupling and no counterpoise correction. The second continuum is C-PCM, with 1.2 times the van der Waals radii (1.32 Å for H, and at least 2.4 Å for metals) and no surface tensions. The values in a vacuum are on the same structures. There most ions with two or more negative charges don't bind their last electrons, which only the basis holds in. CCSD(T) is a composite estimate of its basis limit in a vacuum, with ωB97M-V's solvation energy added: Hartree–Fock in quadruple zeta, MP2's correlation extrapolated from triple and quadruple zeta (both by PySCF), and Psi4's DLPNO-CCSD(T) less its local MP2 in triple zeta, with its normal cut-offs, but for a tight one on pairs and looser ones on triples. The bases are jun-cc-pV(n+d)Z for H, B to F and Al to Cl, cc-pwCVnZ for the d block, and aug-cc-pwCVnZ less its highest diffuse shell for the heavier p block, with core potentials from Cu on. The d block's outer cores and the heavier p block's d shells are correlated, and other cores are frozen. On 14 small reactions of ours, the local approximation was 0.014 eV (0.6% of their mean size) from canonical CCSD(T) on average, and at most 0.04 eV (3%), and bound every complex a little too weakly.", "charges_and_bond_orders": "Charges, Wiberg's bond orders (both in intrinsic atomic orbitals) and frontier levels are ωB97M-V's in SMD. Atoms are numbered by their lines in that point's own structure, and angles are in degrees.", "free_energies": "A free energy adds to each method's energy the zero-point and thermal terms of a rigid rotor and harmonic oscillator, with Grimme's free-rotor entropy for soft modes, at 1 mol/L. Each state is the lowest arrangement that was found for it, with no symmetry number or entropy of conformers, so values are for one bond. Changes of conformer and of hydrogen bonds, the moves of protons away from an intermediate's centre or within the reactants' and products' complexes, and a metal's uptake of water are all taken to be fast.", "barriers_and_rates": "The barrier is the largest rise in free energy along the path, from the separate reactants, their complex, or any intermediate that is reached before that rise's top. B3LYP-D4, with estimated thermal terms, judges which minima off the path are so reached. But where such a minimum seemed deep enough to raise the barrier, and its way in lay within about 30 kJ/mol of that top, ωB97M-V at 25 °C settles it for all methods. Every method's barrier is along the path that is lowest by ωB97M-V, which needn't be its own lowest. Rates are Eyring's, with no tunnelling or recrossing. The continuum is that of pure water at 25 °C at every temperature, which is a rough stand-in for a hot or concentrated bath, and its own entropy is counted in the energy. Bringing molecules together costs a gas's entropy here, so a barrier from the separate reactants probably grows too fast with temperature, by roughly 15 kJ/mol in 100 K, and these rates give no reliable activation energy."}, "known_errors": "These calculations missed their check against measurements, in every method. On 31 measured rates of molecules in water, ωB97M-V's barriers are 13 kJ/mol (17%) off on average, which is over a hundredfold in rate. It orders 49 of 53 clearly different pairs of molecules' rates rightly, but its differences are about as far off as the measured ones are large. Against 19 etch rates of Si, Ge and their compounds, each taken as one site's barrier, it's 27 kJ/mol (30%) off, and orders only 16 of 21 clear pairs rightly, so it doesn't predict selectivities. Its 22 activation energies are 30 kJ/mol (51%) too low on average. No molecule tested an oxidation, fluoride's attack on Si, or any bond of Si or Ge but Si–O, and nothing tested HfO₂, ZrO₂, a low-k film or any III–V compound but AlN. In our own tests, three new searches in place of the one, with an earlier and less thorough way of following them up, moved 102 barriers by 4 kJ/mol (6%) on average, 13 of them by over 10, and by at most 26. Converging and vibrating the structures again in a triple-zeta basis on every atom moved 21 smaller cases' barriers by 1.2 kJ/mol (1.4%) on average, and by at most 4. The forces leave out the grid's response. Adding it, on a finer grid, moved 34 structures' free energies by 0.3 kJ/mol on average (0.4% of a typical barrier), and by at most 3.", "separate_reactants": {"about": "The zero of every level is the cluster alone at 1 mol/L, and the etchant together with its waters at 1 mol/L, each in the continuum.", "cluster": {"centre": "Si2", "centre's_charge": 1.84, "centre's_neighbours": [{"atoms": "Si2–C1", "group": "CH₃, which leaves", "length_ang": 1.834, "bond_order": 0.82, "charge": -0.93}, {"atoms": "Si2–O3", "group": "O(Si)", "length_ang": 1.637, "bond_order": 0.72, "charge": -1.01, "hydrogen_bonds_accepted": 0, "angle_from_the_leaving_atom": 111}, {"atoms": "Si2–O5", "group": "O(Si)", "length_ang": 1.637, "bond_order": 0.72, "charge": -1.01, "hydrogen_bonds_accepted": 0, "angle_from_the_leaving_atom": 111}, {"atoms": "Si2–O7", "group": "O(Si)", "length_ang": 1.637, "bond_order": 0.72, "charge": -1.01, "hydrogen_bonds_accepted": 0, "angle_from_the_leaving_atom": 111}], "highest_filled_eV": -10.901, "lowest_empty_eV": 0.839}, "etchant_with_its_waters": {"molecules": "H₃PO₄ + 3 H₂O", "highest_filled_eV": -11.023, "imaginary_modes_counted_as_real_per_cm": ["14i"]}}, "mechanism": "direct: no adduct of the new group was found to lie on the path", "lowest_path_found": [{"point": "the reactants' complex", "molecules": "Si₄CH₁₂O₃ + H₃PO₄ + 3 H₂O", "free_energy_at_25_C_kJ_per_mol": {"ωB97M-V": 31.5, "PBE0-D3(BJ)": 26.3, "r²SCAN-D4": 26.8, "LC-ωPBE-D3(BJ)": 29.2, "ωB97M-V in C-PCM": 32.7}, "energy_without_thermal_terms_by_ωB97M-V_kJ_per_mol": -38.3, "centre": "Si3", "centre's_charge": 1.83, "centre's_neighbours": [{"atoms": "Si3–C8", "group": "CH₃, which leaves", "length_ang": 1.834, "bond_order": 0.82, "charge": -0.94}, {"atoms": "Si3–O2", "group": "O(Si)", "length_ang": 1.622, "bond_order": 0.75, "charge": -1.0, "hydrogen_bonds_accepted": 0, "angle_from_the_leaving_atom": 113}, {"atoms": "Si3–O4", "group": "O(Si)", "length_ang": 1.654, "bond_order": 0.69, "charge": -0.99, "hydrogen_bonds_accepted": 1, "angle_from_the_leaving_atom": 111}, {"atoms": "Si3–O6", "group": "O(Si)", "length_ang": 1.642, "bond_order": 0.71, "charge": -1.0, "hydrogen_bonds_accepted": 1, "angle_from_the_leaving_atom": 112}]}, {"point": "saddle 1", "what": "Between the two ends of its descents, Si3–O12 forms, Si3–C8 breaks, H36 moves from O13 to O16 and H37 moves from O16 to C8.", "unstable_mode_per_cm": "1222i", "that_mode_mostly_changes": ["O16–H37", "C8–H37"], "free_energy_at_25_C_kJ_per_mol": {"ωB97M-V": 194.0, "PBE0-D3(BJ)": 186.7, "r²SCAN-D4": 175.5, "LC-ωPBE-D3(BJ)": 189.5, "ωB97M-V in C-PCM": 193.4}, "energy_without_thermal_terms_by_ωB97M-V_kJ_per_mol": 125.5, "centre": "Si3", "centre's_charge": 1.81, "centre's_neighbours": [{"atoms": "Si3–C8", "group": "CH₄, which leaves", "length_ang": 2.039, "bond_order": 0.47, "charge": -0.87}, {"atoms": "Si3–O2", "group": "O(Si)", "length_ang": 1.704, "bond_order": 0.6, "charge": -1.02, "hydrogen_bonds_accepted": 0, "angle_from_the_leaving_atom": 87}, {"atoms": "Si3–O4", "group": "O(Si)", "length_ang": 1.654, "bond_order": 0.7, "charge": -1.0, "hydrogen_bonds_accepted": 0, "angle_from_the_leaving_atom": 115}, {"atoms": "Si3–O6", "group": "O(Si)", "length_ang": 1.669, "bond_order": 0.69, "charge": -1.0, "hydrogen_bonds_accepted": 1, "angle_from_the_leaving_atom": 127}, {"atoms": "Si3–O12", "group": "O(P)", "length_ang": 1.827, "bond_order": 0.47, "charge": -0.96, "hydrogen_bonds_accepted": 0, "angle_from_the_leaving_atom": 84}], "other_changing_bonds": [{"atoms": "C8–H37", "length_ang": 1.333, "bond_order": 0.44}, {"atoms": "O16–H37", "length_ang": 1.317, "bond_order": 0.33}]}, {"point": "the products' complex", "molecules": "Si₄H₁₁PO₇ + CH₄ + 3 H₂O", "free_energy_at_25_C_kJ_per_mol": {"ωB97M-V": -68.1, "PBE0-D3(BJ)": -65.5, "r²SCAN-D4": -73.1, "LC-ωPBE-D3(BJ)": -69.7, "ωB97M-V in C-PCM": -67.2}, "energy_without_thermal_terms_by_ωB97M-V_kJ_per_mol": -127.6, "centre": "Si3", "centre's_charge": 1.95, "centre's_neighbours": [{"atoms": "Si3–C8", "group": "CH₄, which leaves", "length_ang": 3.915, "bond_order": 0, "charge": -0.67}, {"atoms": "Si3–O2", "group": "O(Si)", "length_ang": 1.605, "bond_order": 0.76, "charge": -1.0, "hydrogen_bonds_accepted": 0}, {"atoms": "Si3–O4", "group": "O(Si)", "length_ang": 1.611, "bond_order": 0.75, "charge": -1.01, "hydrogen_bonds_accepted": 0}, {"atoms": "Si3–O6", "group": "O(Si)", "length_ang": 1.607, "bond_order": 0.74, "charge": -1.01, "hydrogen_bonds_accepted": 0}, {"atoms": "Si3–O13", "group": "O(P)", "length_ang": 1.648, "bond_order": 0.66, "charge": -0.97, "hydrogen_bonds_accepted": 0}]}], "barrier": {"at_25_C_kJ_per_mol": {"ωB97M-V": 194.0, "PBE0-D3(BJ)": 186.7, "r²SCAN-D4": 175.5, "LC-ωPBE-D3(BJ)": 189.5, "ωB97M-V in C-PCM": 193.4}, "range_over_the_methods_kJ_per_mol": 18.5, "that_range_as_percent_of_ωB97M-V's_barrier": 10, "by_ωB97M-V_it_runs": "from the separate reactants to saddle 1", "its_parts_by_ωB97M-V_kJ_per_mol": {"energy_in_a_vacuum": 36.6, "the_continuum": 88.9, "zero_point_energy": 2.3, "thermal_enthalpy": -6.5, "minus_T_times_entropy": 72.7}, "the_same_rise_by_the_structures'_B3LYP-D4_kJ_per_mol": 203.0}, "rates": [{"celsius": 25, "barrier_by_ωB97M-V_kJ_per_mol": 194.0, "log10_of_the_rate_per_second_with_1_mol_per_L_of_etchant": {"ωB97M-V": -21.2, "PBE0-D3(BJ)": -19.9, "r²SCAN-D4": -18.0, "LC-ωPBE-D3(BJ)": -20.4, "ωB97M-V in C-PCM": -21.1}, "log10_of_the_dilute_rate_constant_from_the_separate_reactants_by_ωB97M-V_L_per_mol_s": -21.2}, {"celsius": 80, "barrier_by_ωB97M-V_kJ_per_mol": 206.6, "log10_of_the_rate_per_second_with_1_mol_per_L_of_etchant": {"ωB97M-V": -17.7, "PBE0-D3(BJ)": -16.6, "r²SCAN-D4": -15.0, "LC-ωPBE-D3(BJ)": -17.0, "ωB97M-V in C-PCM": -17.6}}, {"celsius": 160, "barrier_by_ωB97M-V_kJ_per_mol": 224.7, "log10_of_the_rate_per_second_with_1_mol_per_L_of_etchant": {"ωB97M-V": -14.1, "PBE0-D3(BJ)": -13.3, "r²SCAN-D4": -11.9, "LC-ωPBE-D3(BJ)": -13.6, "ωB97M-V in C-PCM": -14.1}}], "another_path": {"mechanism": "associative: the centre takes a new group, and the bond breaks afterwards", "points": ["the reactants' complex", {"point": "saddle 2", "what": "Between the two ends of its descents, Si3–O12 forms.", "unstable_mode_per_cm": "51i", "that_mode_mostly_changes": ["Si3–O12"], "free_energy_at_25_C_kJ_per_mol": {"ωB97M-V": 77.0, "PBE0-D3(BJ)": 77.0, "r²SCAN-D4": 74.9, "LC-ωPBE-D3(BJ)": 76.0, "ωB97M-V in C-PCM": 73.9}, "energy_without_thermal_terms_by_ωB97M-V_kJ_per_mol": 1.9, "note": "By ωB97M-V, with the thermal terms, it lies under a neighbouring minimum, and so is no barrier from that side.", "centre": "Si3", "centre's_charge": 1.76, "centre's_neighbours": [{"atoms": "Si3–C8", "group": "CH₃, which leaves", "length_ang": 1.858, "bond_order": 0.81, "charge": -0.89}, {"atoms": "Si3–O2", "group": "O(Si)", "length_ang": 1.694, "bond_order": 0.65, "charge": -0.98, "hydrogen_bonds_accepted": 2, "angle_from_the_leaving_atom": 120}, {"atoms": "Si3–O4", "group": "O(Si)", "length_ang": 1.672, "bond_order": 0.69, "charge": -0.98, "hydrogen_bonds_accepted": 1, "angle_from_the_leaving_atom": 122}, {"atoms": "Si3–O6", "group": "O(Si)", "length_ang": 1.719, "bond_order": 0.58, "charge": -1.02, "hydrogen_bonds_accepted": 0, "angle_from_the_leaving_atom": 101}, {"atoms": "Si3–O12", "group": "O(P)", "length_ang": 2.093, "bond_order": 0.3, "charge": -0.98, "hydrogen_bonds_accepted": 0, "angle_from_the_leaving_atom": 83}], "other_imaginary_modes_counted_as_real_per_cm": ["3i"]}, {"point": "intermediate 1", "what": "an adduct", "molecules": "Si₄CH₁₅PO₇ + 3 H₂O", "free_energy_at_25_C_kJ_per_mol": {"ωB97M-V": 78.6, "PBE0-D3(BJ)": 77.0, "r²SCAN-D4": 74.9, "LC-ωPBE-D3(BJ)": 76.0, "ωB97M-V in C-PCM": 76.6}, "energy_without_thermal_terms_by_ωB97M-V_kJ_per_mol": 0.6, "centre": "Si3", "centre's_charge": 1.75, "centre's_neighbours": [{"atoms": "Si3–C8", "group": "CH₃, which leaves", "length_ang": 1.862, "bond_order": 0.81, "charge": -0.9}, {"atoms": "Si3–O2", "group": "O(Si)", "length_ang": 1.704, "bond_order": 0.64, "charge": -0.97, "hydrogen_bonds_accepted": 2, "angle_from_the_leaving_atom": 121}, {"atoms": "Si3–O4", "group": "O(Si)", "length_ang": 1.679, "bond_order": 0.68, "charge": -0.98, "hydrogen_bonds_accepted": 1, "angle_from_the_leaving_atom": 122}, {"atoms": "Si3–O6", "group": "O(Si)", "length_ang": 1.746, "bond_order": 0.54, "charge": -1.02, "hydrogen_bonds_accepted": 0, "angle_from_the_leaving_atom": 96}, {"atoms": "Si3–O12", "group": "O(P)", "length_ang": 1.965, "bond_order": 0.38, "charge": -0.97, "hydrogen_bonds_accepted": 0, "angle_from_the_leaving_atom": 88}]}, {"point": "saddle 3", "what": "Between the two ends of its descents, Si3–C8 breaks, H32 moves from O15 to O16, H36 moves from O16 to C8 and H37 moves from O9 to O15.", "unstable_mode_per_cm": "1207i", "that_mode_mostly_changes": ["O16–H36", "C8–H36"], "free_energy_at_25_C_kJ_per_mol": {"ωB97M-V": 200.6, "PBE0-D3(BJ)": 190.1, "r²SCAN-D4": 181.8, "LC-ωPBE-D3(BJ)": 192.6, "ωB97M-V in C-PCM": 201.9}, "energy_without_thermal_terms_by_ωB97M-V_kJ_per_mol": 126.0, "centre": "Si3", "centre's_charge": 1.82, "centre's_neighbours": [{"atoms": "Si3–C8", "group": "CH₄, which leaves", "length_ang": 2.06, "bond_order": 0.46, "charge": -0.85}, {"atoms": "Si3–O2", "group": "O(Si)", "length_ang": 1.68, "bond_order": 0.67, "charge": -0.98, "hydrogen_bonds_accepted": 1, "angle_from_the_leaving_atom": 133}, {"atoms": "Si3–O4", "group": "O(Si)", "length_ang": 1.671, "bond_order": 0.68, "charge": -0.99, "hydrogen_bonds_accepted": 1, "angle_from_the_leaving_atom": 114}, {"atoms": "Si3–O6", "group": "O(Si)", "length_ang": 1.707, "bond_order": 0.59, "charge": -1.01, "hydrogen_bonds_accepted": 0, "angle_from_the_leaving_atom": 88}, {"atoms": "Si3–O12", "group": "O(P)", "length_ang": 1.766, "bond_order": 0.53, "charge": -0.97, "hydrogen_bonds_accepted": 0, "angle_from_the_leaving_atom": 83}], "other_changing_bonds": [{"atoms": "C8–H36", "length_ang": 1.328, "bond_order": 0.45}, {"atoms": "O16–H36", "length_ang": 1.318, "bond_order": 0.33}]}, "the products' complex"], "barrier_at_25_C_kJ_per_mol": {"ωB97M-V": 200.6, "PBE0-D3(BJ)": 190.1, "r²SCAN-D4": 181.8, "LC-ωPBE-D3(BJ)": 192.6, "ωB97M-V in C-PCM": 201.9}}, "net_reaction": {"about": "That bond's reaction with the neutral reagent, between separate molecules in the continuum with no explicit water, each at 1 mol/L but for water, which is pure. Against eight measured equilibria, ωB97M-V's net reactions are 28 kJ/mol (109%) too favourable for the four in which HF replaces a borate's OH, and 6 (47%) off on average for the rest.", "smiles": "C[Si](O[SiH3])(O[SiH3])O[SiH3] + O=P(O)(O)O >> C + O=P(O)(O)O[Si](O[SiH3])(O[SiH3])O[SiH3]", "free_energy_at_25_C_kJ_per_mol": {"ωB97M-V": -88.2, "PBE0-D3(BJ)": -82.3, "r²SCAN-D4": -89.9, "LC-ωPBE-D3(BJ)": -87.1, "CCSD(T)": -90.4, "ωB97M-V in C-PCM": -92.3}, "energy_without_thermal_terms_by_ωB97M-V_kJ_per_mol": -104.3}, "starts_in_the_search": 7996, "series": ["Si–CH₃, with OH or OSiH₃ on the centre, in which what changes is the number of OSiH₃ groups on the centre", "Si(OSiH₃)₃–CH₃ with each etchant"], "structures_ang": {"the separate cluster": ["C -0.436 2.514 -1.015", "Si -0.142 0.832 -0.345", "O -1.552 0.116 0.077", "Si -2.288 -0.923 1.121", "O 0.814 0.897 0.982", "Si 1.932 0.108 1.898", "O 0.594 -0.116 -1.459", "Si 0.783 -1.652 -2.021", "H 0.515 2.979 -1.320", "H -0.908 3.155 -0.255", "H -1.099 2.469 -1.893", "H -1.984 -0.538 2.520", "H -1.806 -2.304 0.877", "H -3.748 -0.852 0.884", "H 2.375 1.025 2.972", "H 1.325 -1.108 2.493", "H 3.090 -0.284 1.059", "H -0.543 -2.267 -2.273", "H 1.557 -1.586 -3.281", "H 1.519 -2.465 -1.022"], "the reactants' complex": ["Si -0.274 -0.385 -3.079", "O 0.818 -0.169 -1.867", "Si 1.695 -0.721 -0.618", "O 0.752 -1.804 0.200", "Si 0.926 -3.261 0.997", "O 1.924 0.536 0.413", "Si 2.045 2.194 0.383", "C 3.285 -1.473 -1.138", "O -1.171 1.462 1.020", "P -2.065 0.235 1.408", "O -1.821 -0.893 0.320", "O -1.480 -0.260 2.770", "O -3.522 0.503 1.492", "O -2.000 2.809 -1.002", "O 1.083 -0.374 2.996", "O -4.566 2.099 -0.482", "H -1.087 -1.595 -2.818", "H 0.449 -0.529 -4.364", "H -1.149 0.808 -3.135", "H 2.210 -3.269 1.733", "H 0.908 -4.357 0.003", "H -0.218 -3.385 1.923", "H 1.720 2.685 1.739", "H 3.439 2.560 0.036", "H 1.121 2.761 -0.622", "H 3.858 -1.823 -0.265", "H 3.107 -2.331 -1.807", "H 3.897 -0.734 -1.679", "H -1.457 1.982 0.184", "H -0.891 -1.227 0.262", "H -0.461 -0.300 2.858", "H -2.970 2.602 -0.949", "H -1.703 2.442 -1.850", "H 1.459 -0.023 2.163", "H 1.406 0.217 3.693", "H -4.277 1.479 0.231", "H -4.991 1.538 -1.149"], "saddle 1": ["Si -4.018 -1.818 -0.609", "O -2.548 -1.182 -0.948", "Si -1.336 -0.415 -0.027", "O -2.068 -0.675 1.434", "Si -1.748 -0.288 3.006", "O -0.143 -1.483 -0.496", "Si -0.213 -2.782 -1.526", "C -1.859 1.324 -0.953", "O 1.920 1.598 1.858", "P 1.466 0.631 0.729", "O 1.984 -0.798 1.214", "O -0.070 0.620 0.787", "O 2.016 0.975 -0.626", "O 4.563 1.916 -0.886", "O 4.311 2.476 1.746", "O 0.182 0.683 -2.470", "H -4.926 -0.801 -0.018", "H -4.604 -2.296 -1.886", "H -3.923 -2.968 0.326", "H -0.427 -0.805 3.433", "H -1.802 1.179 3.216", "H -2.807 -0.932 3.819", "H -0.604 -2.377 -2.894", "H 1.162 -3.336 -1.555", "H -1.141 -3.820 -1.021", "H -1.328 2.282 -0.854", "H -2.496 1.312 -0.045", "H -2.568 1.310 -1.790", "H 2.896 1.939 1.832", "H 1.530 -1.502 0.709", "H 0.150 1.436 -3.084", "H 3.656 1.522 -0.878", "H 5.157 1.184 -1.112", "H 4.919 1.950 2.289", "H 4.558 2.282 0.801", "H 0.987 0.826 -1.882", "H -0.826 0.829 -1.635"], "the products' complex": ["Si 2.476 0.270 2.957", "O 1.078 0.684 2.183", "Si -0.044 0.331 1.090", "O -1.492 0.751 1.657", "Si -3.130 0.632 1.472", "O -0.011 -1.219 0.664", "Si -0.222 -2.832 0.919", "C 3.355 -0.535 -0.651", "O 0.526 0.923 -2.758", "P -0.360 1.413 -1.676", "O -1.756 0.713 -1.589", "O -0.641 2.941 -1.801", "O 0.302 1.228 -0.249", "O 0.750 -1.815 -2.920", "O -1.819 -1.778 -2.093", "O -1.637 4.132 0.258", "H 2.803 -1.145 2.670", "H 3.565 1.153 2.484", "H 2.266 0.460 4.410", "H -3.722 0.579 2.828", "H -3.633 1.825 0.756", "H -3.468 -0.600 0.725", "H -1.666 -3.129 1.052", "H 0.484 -3.223 2.162", "H 0.350 -3.558 -0.235", "H 3.119 0.505 -0.385", "H 2.501 -1.178 -0.396", "H 4.243 -0.866 -0.094", "H 3.551 -0.598 -1.731", "H 0.783 -0.830 -2.880", "H -1.052 3.398 -0.985", "H -1.803 -0.298 -1.810", "H 1.354 -2.112 -2.222", "H -2.400 -1.997 -2.838", "H -0.892 -1.934 -2.420", "H -2.569 3.888 0.383", "H -1.191 3.820 1.064"], "saddle 2": ["Si 0.688 2.253 1.464", "O 0.200 1.145 0.300", "Si 0.258 -0.540 0.468", "O -1.026 -1.198 1.314", "Si -1.012 -1.741 2.890", "O 1.286 -0.469 1.844", "Si 2.774 -0.810 2.422", "C 1.296 -1.560 -0.688", "O -1.780 0.324 -3.460", "P -1.959 0.372 -1.922", "O -1.683 1.858 -1.457", "O -1.081 -0.557 -1.141", "O -3.475 0.065 -1.737", "O -3.717 -1.041 0.554", "O 0.517 0.942 -4.315", "O 1.743 1.903 -2.110", "H 2.158 2.254 1.624", "H 0.256 3.562 0.922", "H 0.013 2.002 2.754", "H 0.031 -2.770 3.101", "H -0.843 -0.631 3.853", "H -2.345 -2.356 3.096", "H 2.980 -2.278 2.526", "H 2.900 -0.210 3.773", "H 3.834 -0.250 1.544", "H 1.535 -0.978 -1.591", "H 0.733 -2.447 -1.014", "H 2.238 -1.894 -0.230", "H -4.125 -0.482 1.234", "H -0.997 1.838 -0.738", "H 1.024 1.273 -3.525", "H 1.223 1.595 -1.345", "H -2.763 -1.099 0.801", "H 0.991 0.151 -4.615", "H -3.674 -0.349 -0.816", "H 2.634 1.549 -1.961", "H -0.834 0.571 -3.820"], "intermediate 1": ["Si 0.643 2.148 1.653", "O 0.193 1.150 0.382", "Si 0.185 -0.553 0.416", "O -1.139 -1.263 1.166", "Si -1.199 -1.857 2.723", "O 1.111 -0.562 1.896", "Si 2.550 -0.968 2.544", "C 1.403 -1.544 -0.586", "O -1.531 0.543 -3.488", "P -1.807 0.520 -1.967", "O -1.572 1.978 -1.413", "O -0.948 -0.441 -1.186", "O -3.316 0.168 -1.871", "O 0.691 1.474 -4.210", "O -3.720 -1.214 0.211", "O 1.972 1.827 -1.867", "H 0.293 3.509 1.177", "H -0.126 1.849 2.878", "H 2.099 2.094 1.907", "H -0.161 -2.884 2.964", "H -1.112 -0.782 3.735", "H -2.532 -2.499 2.827", "H 2.601 -0.458 3.938", "H 3.679 -0.376 1.779", "H 2.733 -2.443 2.571", "H 1.070 -1.785 -1.602", "H 1.629 -2.483 -0.054", "H 2.349 -0.981 -0.654", "H 0.592 2.348 -4.619", "H -0.916 1.925 -0.665", "H 2.700 1.195 -1.754", "H 1.201 1.627 -3.367", "H -0.613 0.945 -3.796", "H -4.000 -2.119 0.001", "H -3.558 -0.396 -1.034", "H 1.340 1.602 -1.159", "H -2.785 -1.293 0.526"], "saddle 3": ["Si 0.473 2.445 1.405", "O -0.220 1.323 0.388", "Si -0.008 -0.343 0.332", "O -1.081 -1.182 1.298", "Si -0.869 -1.754 2.847", "O 1.231 -0.315 1.506", "Si 2.776 -0.506 1.996", "C 1.196 -1.555 -0.819", "O -1.626 0.288 -3.448", "P -2.006 0.329 -2.010", "O -2.019 1.815 -1.451", "O -1.080 -0.467 -1.066", "O -3.457 -0.245 -1.838", "O -3.776 -1.077 0.590", "O 0.860 1.220 -3.939", "O 1.990 0.809 -1.628", "H 1.941 2.502 1.227", "H -0.120 3.743 1.009", "H 0.141 2.156 2.817", "H 0.241 -2.731 2.903", "H -0.628 -0.650 3.803", "H -2.140 -2.432 3.192", "H 2.966 0.255 3.255", "H 3.726 0.001 0.973", "H 3.070 -1.940 2.245", "H 0.980 -1.806 -1.866", "H 0.567 -2.270 -0.251", "H 2.226 -1.813 -0.536", "H -2.829 -1.127 0.861", "H -1.375 1.885 -0.693", "H 2.935 0.639 -1.777", "H 1.576 0.989 -2.538", "H -4.176 -0.423 1.184", "H 0.786 2.165 -4.147", "H -3.667 -0.540 -0.885", "H 1.470 -0.292 -1.124", "H -0.074 0.905 -3.816"]}, "run_times": ["search by a learned potential (OrbMol-v2) plus a model of solvation (37 atoms): 953 s on 32 vCPUs (AMD EPYC).", "convergence of saddles, with the descents to their ends, by B3LYP-D4 in C-PCM water, in PySCF, 3 runs (37 atoms): 1,607 to 1,789 s each on 16 vCPUs (AMD EPYC, Intel Xeon).", "relaxation of the lowest candidates by B3LYP-D4 in C-PCM water, in PySCF, 3 runs (37 atoms): 922 to 1,045 s each on 16 vCPUs (AMD EPYC).", "vibrations by B3LYP-D4 in C-PCM water, in PySCF, 12 runs (37 atoms): 922 to 1,294 s each on 32 vCPUs (AMD EPYC, Intel Xeon).", "search by a learned potential (OrbMol-v2) plus a model of solvation, 3 runs (17 to 23 atoms): 353 to 487 s each on 16 vCPUs (AMD EPYC, Intel Xeon).", "relaxation of the lowest candidates by B3LYP-D4 in C-PCM water, in PySCF, 2 runs (20 to 23 atoms): 205 to 603 s each on 8 vCPUs (AMD EPYC).", "vibrations by B3LYP-D4 in C-PCM water, in PySCF, 3 runs (17 to 23 atoms): 212 to 815 s each on 16 vCPUs (AMD EPYC).", "relaxation of the lowest candidates by B3LYP-D4 in C-PCM water, in PySCF, 3 runs (5 to 17 atoms): 18 to 276 s each on 4 vCPUs (AMD EPYC).", "search by a learned potential (OrbMol-v2) plus a model of solvation, 2 runs (5 to 8 atoms): 12 to 161 s each on 4 vCPUs (AMD EPYC).", "vibrations by B3LYP-D4 in C-PCM water, in PySCF, 2 runs (5 to 8 atoms): 10 to 79 s each on 4 vCPUs (AMD EPYC).", "def2-TZVPD single points in PySCF, in four functionals in SMD water, and in ωB97M-V also in C-PCM and a vacuum, 6 runs (37 atoms): 1,369 to 2,060 s each on 8 vCPUs (AMD EPYC, Intel Xeon).", "def2-TZVPD single points in PySCF, in four functionals in SMD water, and in ωB97M-V also in C-PCM and a vacuum, 5 runs (5 to 23 atoms): 22 to 795 s each on 4 vCPUs (AMD EPYC)."]}